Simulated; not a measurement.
{"film": "amorphous ZnSnO₃", "guest": "Pd", "charge": "+2", "method": "Plane-wave PAW DFT in our DFT code, at Γ, in fixed periodic cells with one added atom of the guest. Many starts were proposed by a learned potential, and r²SCAN found every structure here, with a cutoff of 330 eV, coarse grids and a held total spin. Energies are single points at those structures, with a free spin and the program's search for lower electronic states, in r²SCAN, r²SCAN+rVV10 and PBEsol at 570 eV, and in HSE06 and DD-PBE0 at 510 eV. (The cutoffs are smooth, and the program's warnings quote their upper ends, 10% higher.) Another method may prefer another site, spin or path than r²SCAN's. DD-PBE0 is PBE0 with 1/ε∞ of exact exchange, here 0.24. A full shell with a wide gap was tested for a magnetic state only in r²SCAN. There is no spin–orbit coupling, and no thermal or zero-point term. A cell's highest filled and lowest empty Kohn–Sham levels are given where they lie at the guest, shifted for its images, which can put them outside the gap.", "cells": "The film is modelled by 6 periodic cells, with no surface, which were chosen from 8 for a low energy and a wide gap. First the learned potential PET-MAD-S 1.6 quenched them from the melt at a median rate of about 60 K/ps, with springs to keep hot anions from pairing. r²SCAN, in an earlier build of our DFT code, then aged each by keeping whichever of over 100 local disturbances lowered it, and r²SCAN+rVV10 relaxed it to zero stress. This record uses 2 of them.", "check_against_measurements": "This film and charge haven't been checked. In the method's main check, which it missed, singly charged ions' barriers in SiO₂ and As₂Se₃ were about a quarter too low. Six looser comparisons were from 56% too low to 31% too high, and four disputed or doubtful measurements were missed by factors of 2 to 9.", "known_errors": "Cells' barriers scatter by a median 21% of their mean. A missed chain leaves a barrier too high, and a missed site too low. Searched twice as hard from another seed, 11 barriers under 2.8 eV moved by a mean of 7% (37% at worst). Higher ones are usually too high: 11 moved by a mean of 12% (39% at worst), mostly downwards. The RPA, at r²SCAN's structures, differed from 113 full shells' barriers by a mean of 4%, and VASP's r²SCAN from 14 barriers by 1%. In cells four times as large, 9 barriers at charge +1 moved by a mean of 1.4%, and 3 other saddles weren't found again. Real films have rarer and deeper traps, and other defects, than a few small cells do.", "film_alone": {"atoms_in_a_cell": {"O": 63, "Sn": 21, "Zn": 21}, "density_g_per_cm3": 6.42, "r²SCAN_permittivity_at_Γ_as_a_median_of_three_cells": {"static": 15.03, "optical": 4.12}, "gap_at_Γ_eV": {"r²SCAN": 1.27, "r²SCAN+rVV10": 1.23, "PBEsol": 0.72, "HSE06": 2.41, "DD-PBE0": 3.04}}, "definitions": "A cell's barrier is the highest top on the lowest chain of hops found that takes the guest from its lowest site to a site at least 10 Å away, and counts from the lowest site. The search, in r²SCAN, pulled the guest from the low sites in many directions, ran elastic bands between some of them, converged the saddles that mattered, and relaxed to both sides of each. The other methods were run only at the first site and r²SCAN's one or two highest tops, so they can miss their own highest. It's that atom's own barrier, with no field and no other defect. The charge is the whole cell's, and the barrier has no correction for its images. The film's strain energy is that of its atoms as they stand, with the guest taken away, over the untouched film. Its lasting change compares the last site with the first, each emptied and relaxed. Two of the film's atoms count as bonded up to 0.33 Å over their covalent radii's sum, unless both are Si, Ge, B or P and they share two or more N, O or C neighbours. A bond is listed as broken or made only if their distance also changes by over 0.5 Å, and a metal's contacts with metals, Si or Ge aren't listed.", "this_charge's_mean_energy_over_the_stablest_at_mid-gap_eV": {"r²SCAN": 0.0, "HSE06": 0.0}, "mean_barrier_eV": {"r²SCAN": 2.45, "r²SCAN+rVV10": 2.49, "PBEsol": 2.42, "HSE06": 2.46, "DD-PBE0": 2.47}, "methods_spread_percent_of_r²SCAN's": 3, "methods_agree_on_the_cells'_order": true, "rates": {"about": "log₁₀ of the rate a second of such a move, from each method's mean barrier, with an assumed prefactor of 10¹³ a second, no field, and the film and the charge unchanged. An error of 0.2 eV is 1.5 powers of ten at 400 °C.", "100 °C": {"r²SCAN": -20.1, "r²SCAN+rVV10": -20.6, "PBEsol": -19.7, "HSE06": -20.2, "DD-PBE0": -20.4, "r²SCAN's_slowest_and_fastest_cells": [-22.0, -18.2]}, "400 °C": {"r²SCAN": -5.3, "r²SCAN+rVV10": -5.6, "PBEsol": -5.1, "HSE06": -5.4, "DD-PBE0": -5.5, "r²SCAN's_slowest_and_fastest_cells": [-6.4, -4.3]}}, "by_cell": {"cell 1": {"search": "10 paths that a learned potential proposed, 346 pulls and 16 bands met 206 sites and 64 converged saddles, in 14,680 force calls, of which the last 3,769 gained little or nothing. It had gone on from a lower site that was found after it first ended.", "barrier_eV": {"r²SCAN": 2.31, "r²SCAN+rVV10": 2.33, "PBEsol": 2.29, "HSE06": 2.28, "DD-PBE0": 2.29}, "r²SCAN": {"lowest_site": {"film's_bonds_changed": {"broken": {"Zn–O": 2}, "made": {"Zn–O": 2}}, "neighbours_Å": "O 1.96, O 2.04, O 2.05, O 2.11, Zn 2.46, Zn 2.64", "guest's_Bader_charge_e": 0.84, "cell's_moment_μB": 0, "highest_filled_level": {"over_the_film's_valence_edge_eV": -0.15, "share_on_the_guest": 0.34}, "film's_strain_energy_eV": 3.72, "atoms_within_3.6_Å_of_the_guest_xyz": "O 0.16 -0.41 -1.91; O -0.08 0.02 2.04; O 1.28 1.52 -0.50; O -1.17 -1.65 0.58; Zn 1.41 -1.80 -0.92; Zn -2.09 -0.12 1.60; O 1.52 -2.36 0.97; O -2.82 0.97 0.18; Sn -0.06 -2.13 2.27; Zn 0.70 1.29 -2.81; O -0.93 2.66 1.52; O 2.77 0.51 1.67; O -2.51 -1.31 -1.71; Zn -1.49 -0.37 -3.00; O 3.08 -0.74 -1.19; Sn 0.65 3.31 0.25; Sn 3.36 1.04 -0.18"}, "highest_top": {"distance_from_the_lowest_site_Å": 3.2, "film's_bonds_changed_since_then": {"broken": {"Zn–O": 4}, "made": {"Zn–O": 3}}, "neighbours_Å": "O 1.92, O 2.02, O 2.22, O 2.22, Zn 2.46, O 2.54", "guest's_Bader_charge_e": 0.83, "cell's_moment_μB": 0, "highest_filled_level": {"over_the_film's_valence_edge_eV": 0.07, "share_on_the_guest": 0.54}, "film's_strain_energy_eV": 4.27, "atoms_within_3.6_Å_of_the_guest_xyz": "O 0.76 0.24 1.74; O 1.85 -0.16 -0.79; O -1.21 -0.40 -1.81; O -1.49 1.65 -0.01; Zn -2.44 -0.16 -0.26; O -1.85 -0.89 1.50; Zn 1.27 2.07 0.97; Zn 0.87 -0.50 -2.41; O 0.45 -2.60 -1.71; Zn 1.89 -1.23 2.36; Zn -0.35 0.37 3.40; Zn 0.78 -3.37 0.05; O 2.35 -2.43 0.78; Sn 3.48 -0.86 0.04; O 1.44 1.24 -3.03"}, "hops": [{"top_eV": 1.32, "neighbours_at_the_top_Å": "O 1.95, O 1.97, O 2.09, Zn 2.54, O 2.59", "next_site_eV": 0.08, "neighbours_there_Å": "O 1.96, O 2.04, O 2.06, O 2.11, Zn 2.45, Zn 2.64", "guest_moves_Å": 0.0, "film's_largest_move_Å": 0.7, "lesser_sites_passed": 1}, {"top_eV": 2.06, "neighbours_at_the_top_Å": "O 1.90, O 2.00, O 2.19, O 2.28, Zn 2.58, Sn 2.69", "next_site_eV": 0.18, "neighbours_there_Å": "O 1.98, O 1.99, O 2.04, O 2.12, Zn 2.65", "guest_moves_Å": 2.3, "film's_largest_move_Å": 1.7, "lesser_sites_passed": 3}, {"top_eV": 1.99, "neighbours_at_the_top_Å": "O 1.85, O 2.19, O 2.25, O 2.26, Zn 2.54", "next_site_eV": 0.38, "neighbours_there_Å": "O 1.92, O 2.03, O 2.05, O 2.47, Zn 2.49, Zn 2.73", "guest_moves_Å": 3.0, "film's_largest_move_Å": 1.9, "lesser_sites_passed": 3}, {"top_eV": 2.31, "neighbours_at_the_top_Å": "O 1.92, O 2.02, O 2.22, O 2.22, Zn 2.46, O 2.54", "next_site_eV": 0.25, "neighbours_there_Å": "O 2.01, O 2.01, O 2.02, O 2.04", "guest_moves_Å": 3.5, "film's_largest_move_Å": 1.3, "lesser_sites_passed": 3}, {"top_eV": 2.26, "neighbours_at_the_top_Å": "O 1.93, O 1.96, O 2.12, Sn 2.60, O 2.64", "next_site_eV": 0.17, "neighbours_there_Å": "O 1.96, O 2.03, O 2.05, O 2.07", "guest_moves_Å": 3.7, "film's_largest_move_Å": 1.8, "lesser_sites_passed": 8}, {"top_eV": 2.06, "top_is": "the highest point of a pull or a band, as no saddle converged", "neighbours_at_the_top_Å": "O 1.94, O 2.09, O 2.12, O 2.14", "next_site_eV": 1.64, "neighbours_there_Å": "O 1.91, O 2.05, O 2.11, O 2.16, Sn 2.58", "guest_moves_Å": 3.4, "film's_largest_move_Å": 2.3, "lesser_sites_passed": 3}], "film's_bonds_changed_at_the_end": {"broken": {"Zn–O": 5, "Sn–O": 2}, "made": {"Zn–O": 4}}, "lasting_change_in_the_film_eV": -0.05}}, "cell 2": {"search": "9 paths that a learned potential proposed, 287 pulls and 9 bands met 198 sites and 50 converged saddles, in 12,490 force calls, of which the last 3,901 gained little or nothing.", "barrier_eV": {"r²SCAN": 2.59, "r²SCAN+rVV10": 2.66, "PBEsol": 2.55, "HSE06": 2.63, "DD-PBE0": 2.65}, "r²SCAN": {"lowest_site": {"film's_bonds_changed": {"broken": {"Zn–O": 5}, "made": {"Zn–O": 6, "Sn–O": 1}}, "neighbours_Å": "O 1.99, O 2.03, O 2.04, O 2.12, Zn 3.17", "guest's_Bader_charge_e": 0.89, "cell's_moment_μB": 0, "highest_filled_level": {"over_the_film's_valence_edge_eV": 0.03, "share_on_the_guest": 0.3}, "film's_strain_energy_eV": 3.33, "atoms_within_3.6_Å_of_the_guest_xyz": "O 0.58 -1.09 1.56; O -1.14 -1.65 -0.32; O 1.19 1.45 0.80; O -0.43 1.30 -1.62; O -2.51 1.38 0.23; Zn 1.46 1.23 -2.33; Sn -0.62 -2.69 1.32; Sn 1.71 0.28 2.56; Zn -1.74 1.68 2.04; O 2.92 0.23 -1.56; Zn 2.66 -1.99 0.46; O 3.13 -0.28 1.19; O -0.28 0.94 3.22; Zn 0.84 3.27 0.14; O 1.24 -3.23 -0.10; Zn -3.35 -0.10 -0.91; Sn -1.91 2.71 -1.06; Zn -1.53 -2.59 -1.97"}, "highest_top": {"distance_from_the_lowest_site_Å": 4.0, "film's_bonds_changed_since_then": {"broken": {"Zn–O": 9, "Sn–O": 3}, "made": {"Zn–O": 6}}, "neighbours_Å": "O 1.99, O 2.02, O 2.10, O 2.24, O 2.41, Zn 2.49, Zn 2.59", "guest's_Bader_charge_e": 0.83, "cell's_moment_μB": 0, "highest_filled_level": {"over_the_film's_valence_edge_eV": 0.46, "share_on_the_guest": 0.52}, "film's_strain_energy_eV": 3.87, "atoms_within_3.6_Å_of_the_guest_xyz": "O 1.62 -0.72 0.89; O -1.29 -1.35 0.78; O -1.62 1.18 -0.62; O 1.01 -0.15 -2.00; O 1.26 2.03 -0.30; Zn 2.39 0.37 -0.60; Zn -0.50 2.48 0.54; Zn -0.61 -0.48 2.49; O -0.37 1.47 2.32; Sn -2.94 -0.30 0.18; Zn 1.10 -2.03 -2.14; Zn -0.88 -3.22 0.00"}, "hops": [{"top_eV": 2.11, "neighbours_at_the_top_Å": "O 1.92, O 2.03, O 2.16, Zn 2.84, Sn 2.99", "next_site_eV": 0.72, "neighbours_there_Å": "O 1.98, O 2.00, O 2.03, O 2.11, Zn 2.42", "guest_moves_Å": 3.9, "film's_largest_move_Å": 1.7, "lesser_sites_passed": 6}, {"top_eV": 2.59, "neighbours_at_the_top_Å": "O 1.95, O 1.96, O 2.29, O 2.45, Zn 2.47, Zn 2.52, Sn 2.74", "next_site_eV": 1.09, "neighbours_there_Å": "O 1.98, O 2.08, O 2.08, O 2.10, O 2.48, Zn 2.51, Zn 2.65", "guest_moves_Å": 1.8, "film's_largest_move_Å": 1.3, "lesser_sites_passed": 1}, {"top_eV": 2.59, "neighbours_at_the_top_Å": "O 1.99, O 2.02, O 2.10, O 2.24, O 2.41, Zn 2.49, Zn 2.59", "next_site_eV": 0.93, "neighbours_there_Å": "O 1.98, O 2.02, O 2.04, O 2.10, O 2.46", "guest_moves_Å": 2.3, "film's_largest_move_Å": 2.1, "lesser_sites_passed": 3}, {"top_eV": 2.44, "neighbours_at_the_top_Å": "O 1.95, O 1.99, O 2.03, O 2.51, Zn 2.53", "next_site_eV": 0.62, "neighbours_there_Å": "O 1.96, O 2.03, O 2.05, O 2.10, O 2.52", "guest_moves_Å": 2.9, "film's_largest_move_Å": 1.8, "lesser_sites_passed": 4}, {"top_eV": 2.01, "top_is": "the highest point of a pull or a band, as no saddle converged", "neighbours_at_the_top_Å": "O 1.93, O 1.94, O 2.09", "next_site_eV": 0.6, "neighbours_there_Å": "O 1.97, O 2.00, O 2.03, O 2.16, Zn 2.68", "guest_moves_Å": 2.2, "film's_largest_move_Å": 2.4, "lesser_sites_passed": 3}, {"top_eV": 2.54, "neighbours_at_the_top_Å": "O 1.93, O 2.06, O 2.12, O 2.28, Zn 2.48, O 2.60", "next_site_eV": 0.62, "neighbours_there_Å": "O 2.00, O 2.02, O 2.10, O 2.12, Zn 2.55, Zn 2.56", "guest_moves_Å": 3.4, "film's_largest_move_Å": 2.3, "lesser_sites_passed": 4}], "film's_bonds_changed_at_the_end": {"broken": {"Zn–O": 11, "Sn–O": 4}, "made": {"Sn–O": 2, "Zn–O": 9}}, "lasting_change_in_the_film_eV": -0.18}}}, "run_times": ["further relaxations at one charge, in r²SCAN at the searches' cutoff, in our DFT code, 2 runs (106 atoms): 79 to 84 s each on one H100.", "a stretch of the search for hops, in r²SCAN at the searches' cutoff, in our DFT code, 5 runs (106 atoms): 422 to 957 s each on one H100.", "searches for saddles and their ends with a learned potential, and not DFT, 4 runs (106 atoms): 237 to 664 s each on one shared H100.", "saddles from proposed paths, in r²SCAN at the searches' cutoff, in our DFT code, 2 runs (106 atoms): 225 to 267 s each on one H100.", "relaxations of the film with the guest taken out, in r²SCAN at the searches' cutoff, in our DFT code, 3 runs (105 atoms): 375 to 770 s each on 4 vCPUs (AMD EPYC 9755).", "single points in r²SCAN, with the search for lower states, in our DFT code, 9 runs (105 to 106 atoms): 48 to 905 s each on 8 vCPUs (AMD EPYC 9755).", "single points in r²SCAN, then r²SCAN+rVV10, then PBEsol, with the search for lower states, in our DFT code, 6 runs (106 atoms): 238 to 523 s each on 8 vCPUs (AMD EPYC 9755).", "single points in HSE06, then DD-PBE0, with the search for lower states, in our DFT code, 6 runs (106 atoms): 31 to 48 s each on one H100."]}